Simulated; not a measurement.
{"material": "amorphous C₇₂H₂₈ at 2.044 g/cm³", "nominal_atomic_percent": {"C": 72.0, "H": 28.0}, "how_its_cells_were_made": "Learned potentials (NEPs) cooled 6 melts of about 121 atoms (starting temperature 4000 K) at 35 to 560 K/ps, at the stated density. Of several coolings of each, the amorphous one of lowest energy was annealed by the learned potential PET-MAD. The amorphous ones were 5 from NEP89. VASP, in r²SCAN+rVV10 without spin, then relaxed each glass's atoms at 0 K. Springs hindered gas molecules from forming while it was hot. The density is an input. So fast a quench leaves far more dangling bonds than a real film has, and the composition may really crystallise or unmix.", "remarks": ["Some of these results are doubtful; see the notes after them."], "cells": 5, "density": {"method": "It's an input.", "g_per_cm3": 2.04}, "pressure": {"method": "The static pressure at that density, in r²SCAN+rVV10 by our DFT code.", "known_error": "It was within 1.5 GPa of VASP's in 19 films. It depends on the quench, and isn't a prediction of a deposited film's stress.", "gpa": 5.2}, "thermal_conductivity": {"method": "Calculated by the harmonic theory of Allen and Feldman, in r²SCAN+rVV10 without spin, by our plane-wave PAW DFT code. That relaxed each cell's atoms again at its volume, to 0.003 eV/Å, and found its force constants by perturbation theory, at 500 eV and the k-point (¼, ¼, ¼). They were interpolated to 4×4×4 wavevectors. The long-ranged forces of the Born charges are left out in every cell, where the filled and empty levels at that k-point, which may be a defect's, lie within 0.5 eV, and the levels there are smeared by 0.05 eV. A mode's diffusivity sums its couplings to the others by the heat flux, and we gave that sum's delta function a Gaussian's standard deviation of 2.6 to 2.7 meV, which is four spacings of the lower half of the modes. The modes have Bose–Einstein statistics, and the structure is frozen at every temperature. Anharmonicity, the long free paths of sound waves, any electrons' heat and a film's interfaces are left out.", "known_error": "It failed its check, and can read far too low. For 17 films of silicon nitride, silicon and carbon at room temperature, it gave a median 0.7 of the measured value, and 0.4 to 1.0 for eight in ten. It told them apart no better than one constant does. Hydrogenated silicon came out at a third of the measured value, and a bulk diamond-like carbon at under a tenth. Three carbon films read 0.8 to 1.5 at room temperature, and 0.4 to 0.9 at 100 K.", "numerical_tests": "In tests on ten networks' cells, more k-points moved the value at 300 K by 1% or less, and the Born charges' forces by up to 3%. Twice the atoms raised silicon's by 11%. VASP's force constants, with our own sum, agreed within about 1% in one cell.", "cautions": ["Some of these results are doubtful; see the notes after them."], "at_300_k_w_per_m_k": 1.29, "its_standard_error_over_the_cells": 0.04, "by_cell_at_300_k_w_per_m_k": {"1": 1.36, "2": 1.21, "3": 1.2, "4": 1.26, "5": 1.4}, "thermal_diffusivity_at_300_k_mm2_per_s": 0.71, "by_temperature_w_per_m_k": {"100 K": 0.378, "150 K": 0.64, "200 K": 0.886, "250 K": 1.1, "300 K": 1.29, "400 K": 1.57, "500 K": 1.76, "600 K": 1.89}, "notes_on_the_results": {"cautions": ["In cells 1, 2, 4 and 5, halving or doubling the Gaussian changes the value at 100 K by 12 to 16%."]}}, "minimum_thermal_conductivity": {"method": "Cahill and Pohl's formula, for comparison, with the speeds of sound from Voigt's averages of VASP's r²SCAN+rVV10 elastic constants. For those a learned potential proposed how the ions follow a strain.", "known_error": "For 17 films, the value at 300 K was a median 0.75 of the measured one, and 0.55 to 1.5 for eight in ten. It told them apart no better than one constant does.", "longitudinal_and_transverse_speeds_km_per_s": [10.7, 6.01], "at_300_k_w_per_m_k": 1.9, "at_high_temperature_w_per_m_k": 3.4}, "thermodynamics": {"method": "Our harmonic sums over the same r²SCAN+rVV10 modes of our DFT code, at constant volume.", "known_error": "They weren't checked against measurements. They leave out anharmonicity, expansion, the glass transition and the configurational entropy.", "heat_capacity_j_per_g_k": {"100 K": 0.177, "150 K": 0.342, "200 K": 0.521, "250 K": 0.705, "300 K": 0.888, "400 K": 1.22, "500 K": 1.5, "600 K": 1.72}, "vibrational_entropy_at_300_k_j_per_k_and_mole_of_atoms": 5.28, "zero_point_energy_mev_per_atom": 206.0}, "vibrations": {"method": "Our sums over the same harmonic r²SCAN+rVV10 modes and Allen–Feldman diffusivities of our DFT code, with the cells pooled. A participation ratio is 1 where all atoms share a mode's energy equally.", "known_error": "They weren't checked against measurements. In four cells of various glasses, VASP's wavenumbers agreed within about 5 cm⁻¹ (root mean square). So small a cell describes the lowest band poorly, and overstates a localised mode's participation ratio.", "columns": ["per cent of the modes", "their mean diffusivity in mm²/s", "per cent of the conductivity at 300 K", "their mean participation ratio at Γ"], "by_wavenumber_per_cm": {"0 to 200": [4.3, 1.216, 22.6, 0.32], "200 to 400": [10.1, 0.82, 30.8, 0.38], "400 to 600": [11.6, 0.725, 23.6, 0.42], "600 to 800": [13.0, 0.595, 14.7, 0.4], "800 to 1000": [12.1, 0.383, 5.4, 0.29], "1000 to 1200": [10.8, 0.282, 2.0, 0.28], "1200 to 1400": [15.1, 0.139, 0.8, 0.22], "1400 to 1600": [10.6, 0.074, 0.1, 0.14], "1600 to 1800": [3.0, 0.023, 0.0, 0.05], "1800 to 2000": [0.1, 0.0, 0.0, 0.02], "2800 to 3000": [1.1, 0.001, 0.0, 0.01], "3000 to 3200": [6.0, 0.003, 0.0, 0.02], "3200 to 3400": [2.2, 0.002, 0.0, 0.01]}}, "notes_on_the_results": {"remarks": ["1 of the 6 melts ended with crystallites or stacked layers, and is left out.", "The cells together hold free molecules, which a real film might lose: 1 C3H6."]}, "run_times": ["r²SCAN+rVV10 relaxation, perturbation theory and Allen–Feldman sums in our DFT code, 5 runs (121 to 122 atoms): 300 to 449 s each on 16 vCPUs (AMD EPYC)."]}